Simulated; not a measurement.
{"formula": "VFeSb", "space_group": "P-3m1", "property": "Mössbauer parameters", "of": {"nucleus": "121Sb"}, "method": {"name": "r²SCAN", "program": "dft", "known_error": "In our tests its isomer shifts missed 16 measured ones by 0.5 mm/s on average, and its quadrupole couplings missed 83 measured ones of various elements, three of them Sb's, by 10% in the median."}, "notes": ["The parameters are for atoms at rest. Velocities are for the γ ray of 37.13 keV. The coupling is eQVzz, for the ground level's tabulated quadrupole moment Q of −543 mb (Stone, IAEA, INDC(NDS)-0833, 2021).", "The hyperfine field rests on the calculated magnetic order, leaves out its orbital and dipolar parts, and isn't given as a value. At Sb in Pd₂MnSb it was 15% too large (Phys. Rev. C 13, OSTI 7362589).", "The isomer shift is against InSb, from the density at the nucleus by a straight line that is fitted to the measured shifts of 16 sites. In our tests that line put InSb itself at +0.47 mm/s, and not at zero. How well it ranks similar crystals hasn't been tested.", "Spin–orbit coupling is left out, which can move the gradients at and beside Sb. In our tests it moved some heavy elements' by next to nothing, and Bi's in Bi₂Se₃ by over half.", "The gradients are those of the magnetic state, whose order, uneven filling of the orbitals or slight distortion can give a site a gradient or an asymmetry that the structure's symmetry forbids.", "The remaining notes are on the crystal's structure and ground state.", "r²SCAN puts the magnetic metals Cr, Fe and Co too low in energy beside many of their compounds, so one that has been made can seem unstable, most of all where that element is among its competing phases.", "r²SCAN can give a metal moments that are too large, or that the real one lacks, and can choose the wrong order.", "r²SCAN's large moments on V made several metals' volumes over 5% too large in our tests."], "caution": "The crystal's structure or ground state is in some doubt; see the notes after the results.", "values": {"sites": {"Sb": {"isomer_shift_mm_per_s": 2.42, "quadrupole_coupling_mm_per_s": -0.9, "Vzz_1e21_V_per_m2": 2.06, "asymmetry": 0, "Vzz_axis": "along c (towards a neighbouring Fe)", "contact_hyperfine_field_T": null}}}, "structure": {"cell": {"a": 4.242, "c": 6.221}, "sites": [["V", "1a", 0, 0, 0], ["V", "1b", 0, 0, 0.5], ["Fe", "2d", "1/3", "2/3", 0.1436], ["Sb", "2d", "1/3", "2/3", 0.7233]], "relaxed_in": "r²SCAN", "starting_structure": "a calculated one from the Open Quantum Materials Database"}, "ground_state": {"method": "r²SCAN", "program": "dft", "energy_above_hull_meV_per_atom": 242, "magnetic_order": "ferrimagnetic"}, "notes_on_the_results": {"notes": ["At Sb the calculation gives a contact hyperfine field of +60.1 T, counted as positive along the crystal's net spin moment.", "By Löwdin's projections, Sb's valence shell holds 1.58 s and 3.87 p electrons, of which the p orbital along the axis of Vzz holds 1.27 electrons, and the two across it 1.30 each on average. These counts move charge from anions to cations, so they compare only between sites with like neighbours, and to about 0.03 electron. In our tests an imbalance of under 0.2 electron followed the gradient poorly. In a few test crystals an s electron was worth about −19 mm/s of shift, and a p electron +1.", "The remaining notes are on the crystal's structure and ground state.", "The crystal's relaxation moved far from the starting structure.", "The crystal's relaxation began in space group P6_3/mmc with 6 atoms in the primitive cell, and didn't keep that symmetry.", "Another structure of this formula, one from the Materials Project in space group F-43m, lies 176 meV per atom below the crystal."]}, "run_times": {"this_property": ["r²SCAN single point with electric field gradients, 2 runs (6 atoms, spin-polarised): 4.5 min (2,250 k-points) and 7.5 min (4,719 k-points) on 4 vCPUs (Intel Xeon).", "r²SCAN single point (6 atoms, 1,125 k-points, spin-polarised): 2.2 min on 4 vCPUs (Intel Xeon).", "Together these used 57 vCPU-minutes."]}}